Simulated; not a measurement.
{"formula": "BaCu2GeS4", "space_group": "P3_121", "property": "relaxed structure and ground state", "method": {"name": "vdW-DF-cx", "program": "VASP 6.6.1", "in_general": "The crystal is relaxed with density functional theory in VASP, a plane-wave PAW code, using vdW-DF-cx, a nonlocal van der Waals functional, with spin. DFT starts from a learned potential's guess (PET-MAD or PET-OMat) where that lies near the starting structure, and from the starting structure too where the guess goes far. A few collinear magnetic orders are tried wherever a moment survives, and the relaxation keeps the starting symmetry unless such an order lowers it. All this is at 0 K, for perfectly ordered crystals, without zero-point energy, spin–orbit coupling or a Hubbard U. VASP gives the energies, forces and stresses, and our own optimiser moves the atoms and the cell, with the stress corrected for the finite cutoff."}, "values": {"volume_Å3_per_atom": 21.21, "density_g_per_cm3": 4.55, "formation_energy_eV_per_atom": -0.878, "band_gap_eV": 1.1, "least_direct_gap_eV": 1.1, "magnetic_order": "none"}, "structure": {"cell": {"a": 6.187, "c": 15.355}, "sites": [["Ba", "3a", 0.4374, 0, "1/3"], ["Cu", "6c", 0.0692, 0.4191, 0.4222], ["Ge", "3b", 0.2894, 0, "5/6"], ["S", "6c", 0.0425, 0.5325, 0.0517], ["S", "6c", 0.098, 0.7639, 0.4974]], "relaxed_in": "vdW-DF-cx", "starting_structure": "a measured one from the Crystallography Open Database", "before_relaxation": {"space_group": "P3_1", "cell": {"a": 6.215, "c": 15.534}, "sites": [["Ba", "3a", 0, 0.4363, 0], ["Cu", "3a", 0.0746, 0.4109, 0.7561], ["Cu", "3a", 0.4083, 0.075, 0.9097], ["Ge", "3a", 0, 0.286, 0.4991], ["S", "3a", 0.0379, 0.5199, 0.3892], ["S", "3a", 0.0931, 0.7626, 0.8316], ["S", "3a", 0.3298, 0.2375, 0.5051], ["S", "3a", 0.5166, 0.037, 0.2816]]}}, "measured": ["Measured at an unlisted temperature, in space group P3_1: a = 6.215 Å and c = 15.534 Å (Zeitschrift für Naturforschung B 34, 386, 1979; COD 7221250). The relaxed volume is 2.0% smaller. The relaxed crystal is more symmetric than the measured one: its cell's shape differs by strains of up to 0.5%, and its atoms are displaced by up to 0.10 Å."], "notes_on_the_results": {"notes": ["Relaxed BaCu₂GeS₄: space group P3_121, 24 atoms in the primitive cell, 21.21 Å³ per atom, 4.55 g/cm³", "The crystal began in space group P3_1 with 24 atoms in the primitive cell, and ended within 0.03 Å of this higher symmetry.", "Neighbours: Ba has 8 S at 3.13 to 3.23 Å. Cu has 4 S at 2.30 to 2.37 Å [CuS₄, with angles of 96 to 131°]. Ge has 4 S at 2.25 Å [GeS₄ tetrahedron, angles 105 to 116°]. S1 has 1 Ge at 2.25 Å, 2 Cu at 2.31 and 2.37 Å and 2 Ba at 3.17 and 3.23 Å. S2 has 1 Ge at 2.25 Å, 2 Cu at 2.30 and 2.35 Å and 2 Ba at 3.13 and 3.16 Å. The shortest Ba–Cu distance is 3.43 Å, Cu–Ge 3.64 Å and Ba–Ge 3.95 Å.", "DFT ends in this structure both from the starting structure and from a learned potential's guess.", "Formation energy: −0.878 eV per atom, from bcc Ba (space group Im-3m), fcc Cu (space group Fm-3m), Ge (space group Fd-3m) and orthorhombic S₈ (space group Fddd).", "Magnetism: no moments survive from a start with parallel spins.", "Band gap (vdW-DF-cx): 1.10 eV, direct, at Γ."], "on_the_method": {"caveats": ["It was published in P3₁, but has P3₁21 within 0.1 Å."]}}, "run_times": {"this_calculation": ["The learned potential PET-MAD, first guess at the structure, which DFT may not use (24 atoms): 11 s on 4 vCPUs (Intel Xeon).", "VASP, vdW-DF-cx single point, 2 runs (24 atoms, 9 k-points, spin-polarised, light settings): 75 to 88 s each on 32 vCPUs (AMD EPYC).", "The learned potential PET-OMat, finite-difference Hessian to precondition DFT's relaxation, 3 runs (24 atoms): 9 to 15 s each on 4 vCPUs (AMD EPYC), summing to 36 s.", "VASP, vdW-DF-cx relaxation, 3 runs (24 atoms): from 6.0 min (9 k-points, 7 steps) to 8.6 min (50 k-points, 3 steps) on 32 vCPUs (AMD EPYC), summing to 21 min.", "VASP, vdW-DF-cx single point with band energies (24 atoms, 36 k-points, bands at 46 k-points): 13 min on 32 vCPUs (AMD EPYC).", "Together these used 20 vCPU-hours."]}}